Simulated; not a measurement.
{"formula": "TiRh3", "space_group": "Pm-3m", "property": "relaxed structure and formation energy", "method": {"name": "r²SCAN", "program": "dft", "known_error": "On alloys and other crystals with few anions or none in our tests, it missed measured formation enthalpies by 0.05 eV per atom and volumes by 1.5% on average."}, "notes": ["A learned potential took the relaxation's first steps, and DFT finished it. No distortion of lower symmetry was looked for, except any that an order of spins or orbitals brings, so the crystal may be unstable against one.", "The hull is built from a list of measured and predicted phases of these elements, in the same method. Most of those were relaxed by a learned potential and then loosely by DFT, which in a few left the potential's cell as it was.", "In our tests the cohesive energies of 22 transition metals missed by 0.4 eV per atom on average, and a compound carries its elements' errors in proportion.", "The states at the Fermi level are averaged over about 0.1 eV.", "The formation energy is relative to ω-Ti (lower in r²SCAN than its usual form) and fcc Rh."], "caution": "Some of these results are doubtful; see the notes after them.", "values": {"formation_energy_eV_per_atom": -0.671, "energy_above_hull_meV_per_atom": 0, "cohesive_energy_eV_per_atom": 5.92, "band_gap_eV": 0.0, "states_at_fermi_level_per_eV_per_atom": 0.83, "unenhanced_sommerfeld_coefficient_mJ_per_K2_per_mol_of_atoms": 1.94, "density_g_per_cm3": 10.62, "volume_Å3_per_atom": 13.94, "magnetic_order": "none", "dimensions_of_bonding": 3, "is_polar": false, "nearest_neighbours_Å": {"Ti–Rh": 2.7}, "neighbours": {"Ti": "12 Rh at 2.70 Å [cuboctahedron]", "Rh": "4 Ti at 2.70 Å and 8 Rh at 2.70 Å [cuboctahedron]"}, "shortest_distances_of_other_pairs_Å": {"Ti–Ti": 3.82}, "lowest_mixture_of_other_formulas": [{"formula": "TiRh2", "space_group": "Pnma", "share_of_atoms": 0.6, "formation_energy_eV_per_atom": -0.785, "structure_is_from": "OQMD"}, {"formula": "TiRh7", "space_group": "Fm-3m", "share_of_atoms": 0.4, "formation_energy_eV_per_atom": -0.354, "structure_is_from": "Alexandria"}], "energy_above_that_mixture_meV_per_atom": -58}, "measured": ["Measured at an unlisted temperature: a = 3.822 Å (Transactions of the American Institute of Mining, Metallurgical and Petroleum Engineers 215, 976, 1959; COD 1537861). The relaxed volume is 0.1% smaller.", "Measured: Sommerfeld coefficient 2.85 mJ/(K²·mol of atoms) (low-temperature specific heat).", "Measured: band gap 0 eV (a metal, no gap).", "Measured: density 10.51 g/cm³.", "Measured: volume 13.96 Å³/atom (diffraction)."], "structure": {"cell": {"a": 3.821}, "sites": [["Ti", "1a", 0, 0, 0], ["Rh", "3c", 0, 0.5, 0.5]], "relaxed_in": "r²SCAN", "before_relaxation": {"source": "a measured one from the Crystallography Open Database", "space_group": "Pm-3m", "cell": {"a": 3.822}, "sites": [["Ti", "1a", 0, 0, 0], ["Rh", "3c", 0, 0.5, 0.5]]}}, "notes_on_the_results": {"notes": ["Learned potentials relaxed some other structures of this formula and put them higher, and DFT didn't calculate them, so one may still be lower. The nearest is in space group P6_3/mmc, and is estimated to lie about 20 meV per atom higher.", "The relaxed crystal is itself among the listed phases, one from the Materials Project, and the Materials Project or the COD lists a sample in its space group.", "No lower state came from starting with parallel or opposed spins."]}, "run_times": {"relaxation_and_ground_state": ["r²SCAN single point, 17 runs: from 2 s (4 atoms, 686 k-points, light settings) to 83 s (8 atoms, 432 k-points, spin-polarised, light settings) on 4 vCPUs, summing to 6.3 min.", "r²SCAN relaxation, 2 runs (4 atoms, 4 steps): 6 s (686 k-points) and 23 s (3,456 k-points) on 4 vCPUs (AMD EPYC).", "r²SCAN single point with band energies (4 atoms, 864 k-points, bands at 140 k-points): 7 s on 4 vCPUs (Intel Xeon).", "Together these used 27 vCPU-minutes."]}}